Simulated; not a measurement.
{"fragment": "Cl", "formula": "Cl", "covered_by": "O*, 8 in the cell, or 8.5 a nm²", "face": "NiAl(110)", "about": "Part of a network of reactions for the thermal atomic layer deposition of NiAl on itself. The slab was cut from the crystal at rev-vdW-DF2's lattice (a = 2.881 Å), and is 6.2 Å thick, with its lowest 50% of atoms held and Al and Ni outermost. In rev-vdW-DF2 it had the lowest surface energy of 8 endings of 5 low-index faces that aren't polar, each in its smallest cell, at chemical potentials midway between those of the film's equilibria with its two neighbouring solids. In rev-vdW-DF2's tests of this slab with Cl, CO and an adatom, a finer k-mesh than the energies' moved an energy of adsorption by up to 0.02 eV (1.2%), a wider cell (where the site was the same) by 0.01 eV (1.1%), and more held layers by 0.04 eV (2.9%), where the percentages are of those energies' mean size.", "method": "Plane-wave PAW DFT in our DFT code. rev-vdW-DF2 made the structures and vibrations, from starts that learned potentials proposed, and r²SCAN+rVV10, optB88-vdW and RPBE are single points on those structures. optB88-vdW is close kin to rev-vdW-DF2, so their agreement shows little. RPBE has no dispersion, so it binds large fragments too weakly, to the slab and to each other. A star marks what is adsorbed. Energies are electronic, with no zero-point energy unless they say so. PET-MAD ran with D3 dispersion. The slab is Al32Ni32, with its lowest 32 atoms held, in a cell of 0.94 nm² by 22.5 Å, with a dipole correction. Its k-mesh is 2×2 shifted for structures and 3×3 for energies, which are extrapolated from a Gaussian smearing of 0.2 eV. Each energy had a search for lower electronic states. rev-vdW-DF2's also tested for a magnet, and the other methods have spin only where it found one. In a bond or a structure the slab's atoms are marked (s) and the layer's (l), and z is from the slab's highest atom under the layer alone. Atoms count as bonded within 1.22 times the sum of their covalent radii plus 0.1 Å, and hollows of different stacking aren't told apart. Wavenumbers are with the slab held still, so by the reduced mass the stretch of a bond to one of its atoms is too low, by up to about half where that atom is much the lighter. The layer is held still too, so the stretch of a heavy atom's bond to one of its light atoms can be several times too low. The layer's copies are spectators, and whatever the equation names is added to them. Every structure has that same count, which stay whole on the slab but are arranged anew, and its energy is taken against the layer alone, as its own search arranged it, which needn't be the lowest way. What is added can squeeze the spectators into the rest of a small cell, which can cost more than on a wide face at this coverage. Only a metal atom that is added, bare or in a complex, may bond to spectators, and not if one of its ligands is their like. Any other bond to one counts as another species, and so as another step. Whether such a layer would form, or last at a process's temperature, isn't tested here.", "the_layer_alone_in_rev-vdW-DF2": {"copies_by_their_bonds": {"O to 2 Al and 1 Ni": 8}}, "known_errors": ["Against 9 binding energies of H, O and small molecules on Ru, Rh and Ir, derived from measurements, the mean absolute error was 0.33 eV (29% of the mean size) in rev-vdW-DF2, 0.49 (43%) in r²SCAN+rVV10, 0.33 (29%) in optB88-vdW and 0.29 (25%) in RPBE. In rev-vdW-DF2, all of them were too strong. RPBE's error is mostly that of NH₃ and two alkanes, which it binds too weakly or not at all. In rev-vdW-DF2, 7 differences between them of over 0.2 eV (0.61 on average) were 25% off, and 100% had the right sign. So rev-vdW-DF2 missed our pass mark (0.2 eV and 25%, with differences under 50% off and 85% right in sign). Trends between faces are barely tested. No measured case had a halogen, a precursor or a large ligand, or was on Mo or a compound.", "That check is of clean faces. Among spectators only two values were checked, water's binding among O on Ru and CO's barrier to burning among O on Rh (with 0.44 of a layer, against the measured 0.5), and the mean absolute error was 0.18 eV (20% of the mean size) in rev-vdW-DF2, 0.33 (37%) in r²SCAN+rVV10, 0.18 (21%) in optB88-vdW and 0.27 (30%) in RPBE. These are too few for a pass.", "A lower arrangement may exist. A fragment that is no step's reactant has seldom had such a start.", "Of 161 random states and tops on covered faces, a search twice as long from another seed found one lower by over 0.1 eV for 29 (18%), by 1.12 eV at most, and only a higher one for 25. It found one for 1 of the 2 that had none.", "In 14 random cases with no spin in the narrower cells, VASP's r²SCAN+rVV10 gave the saddles' heights over their two ends within 0.008 eV of this program's on average (1.0% of their mean size), and 0.04 eV at worst."], "search": "The learned potential PET-MAD relaxed 56 starts, and then 32 changes to the lowest. Another learned potential relaxed the lowest again. DFT relaxed 5 of the proposed structures.", "reaction": "Cl(g) → Cl*", "its_energy_eV": {"covered": {"rev-vdW-DF2": -3.04, "r²SCAN+rVV10": -3.02, "optB88-vdW": -3.16, "RPBE": -2.59, "range": "0.57 eV, 19% of their mean size (0.14 eV without RPBE)", "signs": "agree"}, "clean": {"rev-vdW-DF2": -3.32, "r²SCAN+rVV10": -3.45, "optB88-vdW": -3.29, "RPBE": -2.77}}, "rise_from_the_clean_face_eV": {"rev-vdW-DF2": 0.29, "r²SCAN+rVV10": 0.44, "optB88-vdW": 0.12, "RPBE": 0.18, "range": "0.32 eV, 124% of their mean size (0.32 eV without RPBE)", "signs": "agree"}, "in_rev-vdW-DF2": {"bonded": "Cl to 2 Al", "bonded_on_the_clean_face": "Cl to 1 Al and 2 Ni", "bonds_to_the_slab_Å": {"Cl1–Al(s)": [2.35, 2.38]}, "bader_charge_e": -0.75, "work_function_eV": {"the_layer_alone": 5.76, "with_it": 5.5}, "wavenumbers_cm-1": "50 172 243", "to_the_nearest_spectators_Å": ["Cl1–O(l) 3.10", "Cl1–O(l) 3.14", "Cl1–O(l) 3.49"], "structure_Å": "Cl1 0.00 0.00 1.74; Al(s) 0.74 1.28 -0.11; Al(s) -0.94 -1.12 -0.09; O(l) 1.01 2.79 0.83; O(l) -2.23 -1.98 0.77; O(l) 2.74 -1.93 0.77"}, "notes_on_the_results": {"doubts": ["Cl*, with the layer, moves an atom of the slab by about 1.08 Å, so it doesn't simply lie on the face as that was cut."]}, "run_times": ["a search for a fragment's layers with the learned potential PET-MAD (80 atoms): 1,300 s on 16 vCPUs (AMD EPYC).", "anneals by molecular dynamics, and relaxations with a learned potential, and not DFT (72 atoms): 71 s on one shared H100.", "relaxations with a learned potential, and not DFT, 2 runs (72 to 73 atoms): 1 to 2 s each on one shared H100.", "rev-vdW-DF2 relaxation of a slab in our DFT code, 10 runs (72 to 73 atoms): 26 to 210 s each on 16 vCPUs (AMD EPYC, Intel Xeon).", "rev-vdW-DF2 single point on a slab in our DFT code, with a search for lower electronic states, 4 runs (72 to 73 atoms): 20 to 331 s each on 16 vCPUs (AMD EPYC, Intel Xeon).", "a search for a fragment's poses with the learned potential PET-MAD (65 atoms): 46 s on 16 vCPUs (AMD EPYC).", "a search for a fragment's poses among spectators with the learned potential PET-MAD (73 atoms): 123 s on 16 vCPUs (AMD EPYC).", "r²SCAN+rVV10 single point on a slab in our DFT code, with a search for lower electronic states, 2 runs (72 to 73 atoms): 71 to 87 s each on 16 vCPUs (AMD EPYC).", "optB88-vdW single point on a slab in our DFT code, with a search for lower electronic states, 2 runs (72 to 73 atoms): 22 to 26 s each on 16 vCPUs (AMD EPYC).", "RPBE single point on a slab in our DFT code, with a search for lower electronic states, 2 runs (72 to 73 atoms): 17 to 23 s each on 16 vCPUs (AMD EPYC).", "rev-vdW-DF2 force constants of an adsorbate by finite differences in our DFT code (73 atoms): 55 s on 16 vCPUs (AMD EPYC)."]}